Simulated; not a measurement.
{"formula": "C11H10O3N2S", "space_group": "Cm", "property": "band gap under pressure", "method": {"name": "r²SCAN+rVV10, from cells of slightly less and more volume with the shape and atoms relaxed, at 0 K", "program": "dft", "known_error": "In our tests of r²SCAN on nine mostly stiff crystals without moments, the gap's dE/d ln V was on average 1.0 eV from the measured one and its dE/dP 7 meV per GPa, though a soft crystal's error per GPa can be many times that."}, "notes": ["Its molecules, chains or layers are only weakly bound to one another, so the modulus, and any slope per GPa, is rough.", "The remaining notes are on the crystal's structure and ground state.", "In a crystal of molecules, the gap in r²SCAN+rVV10 was typically 35 to 45% narrower than by G₀W₀ in our tests."], "caution": "Some of these results are doubtful; see the notes after them.", "values": {"gap_slope_with_pressure_meV_per_GPa": -52.8, "gap_slope_with_log_volume_eV": 0.75, "least_direct_gap_slope_with_log_volume_eV": 0.78, "hydrostatic_bulk_modulus_GPa": 14.2}, "structure": {"cell": {"a": 10.587, "b": 9.125, "c": 5.33, "beta": 94.75}, "sites": [["C", "2a", 0, 0, 0], ["C", "2a", 0.0285, 0, 0.7549], ["C", "2a", 0.2065, 0, 0.0647], ["C", "4b", 0.027, 0.4154, 0.3605], ["C", "4b", 0.0525, 0.3817, 0.6437], ["C", "4b", 0.1921, 0.4148, 0.722], ["C", "4b", 0.3952, 0.1278, 0.2581], ["H", "2a", 0.9058, 0, 0.0624], ["H", "2a", 0.9662, 0, 0.5841], ["H", "4b", 0.0158, 0.2772, 0.7036], ["H", "4b", 0.0961, 0.3628, 0.2488], ["H", "4b", 0.2194, 0.3701, 0.9083], ["H", "4b", 0.2545, 0.3672, 0.5908], ["O", "2a", 0.4867, 0, 0.7565], ["O", "4b", 0.3509, 0.2497, 0.2372], ["N", "2a", 0.1016, 0, 0.1761], ["N", "2a", 0.3275, 0, 0.1936], ["S", "2a", 0.1892, 0, 0.7399]], "relaxed_in": "r²SCAN+rVV10", "starting_structure": "a measured one from the Crystallography Open Database"}, "ground_state": {"method": "r²SCAN+rVV10", "program": "dft", "energy_above_hull_meV_per_atom": 242, "band_gap_eV": 4.19, "magnetic_order": "none"}, "notes_on_the_results": {"notes": ["With 2% less and more volume (steps of 0.02 in ln V), and the shape and atoms relaxed, the pressure changes by +0.31 and −0.26 GPa, which is a bulk modulus of 14.2 GPa. Each 1% of volume changes a by 0.35%, b by 0.43% and c by 0.24%, and the angles too.", "The r²SCAN+rVV10 gap changes by −15 meV when squeezed and by +15 meV when stretched, so dE/d ln V is 0.75 eV and dE/dP is −52.8 meV per GPa.", "The least direct gap changes by −16 meV when squeezed and by +15 meV when stretched, so its dE/d ln V is 0.78 eV and its dE/dP is −54.7 meV per GPa.", "Its elastic constants didn't settle whether the structure is mechanically stable, and these results are for it with its symmetry kept.", "A slope of under 1 eV in the volume is within the method's error, so even its sign is unsure.", "The remaining notes are on the crystal's structure and ground state.", "Its volume ends 6% smaller than in the measured structure from which it began. The calculation leaves out thermal and zero-point expansion."]}, "run_times": {"this_property": ["r²SCAN+rVV10 relaxation in a fixed cell, 9 runs (27 atoms, 147 k-points): from 17 s (1 step) to 53 s (7 steps) on 16 vCPUs (Intel Xeon), summing to 5.8 min.", "r²SCAN+rVV10 single point with band energies, 3 runs (27 atoms): from 10 s (40 k-points, bands at 26 k-points) to 14 s (48 k-points, bands at 60 k-points) on 16 vCPUs (Intel Xeon), summing to 37 s.", "Together these used 1.7 vCPU-hours."]}}